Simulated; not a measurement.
{"material": "amorphous Al₆₀Ca₂₆Ba₈Si₆ oxide", "family": "silicate glasses and oxynitrides", "design": {"base": "Al", "second": "Si", "second_percent": 6, "third": "Ca", "third_percent": 26, "fourth": "Ba", "fourth_percent": 8, "nitrogen": 0}, "nominal_atomic_percent": {"Al": 25.42, "Ba": 3.39, "Ca": 11.02, "O": 57.63, "Si": 2.54}, "method": "One cell of this glass, which learned potentials quenched from the melt and DFT then relaxed. One cell's values scatter about the glass's. Springs kept the hot anions from pairing. So fast a quench leaves more disorder than a real glass has, and the composition may really crystallise or unmix. VASP then calculated the cells in r²SCAN+rVV10 at one k-point, without spin. A cell counts as relaxed if no force is over 0.15 eV/Å. A learned potential proposes how the ions follow a strain or a field, and directions in which it slides are pinned. That can leave one cell's modulus a fifth too high. The moduli are Voigt's averages, an upper bound. Neighbours are counted within 1.32 times the cation's usual distance to its three nearest anions, and their means are over the cations. The mean bond length averages each kind of bond's median. The formation energy is from the elements' crystals and molecules, whose runs had their own cutoff and k-meshes, with no correction. The electrons' responses are plain r²SCAN's. The spectrum is of independent electrons on a finer mesh, with the empty bands raised by HSE06's shift. Tauc's line is fitted where α is 30,000 to 200,000 per cm, and no gap is given where it ends well below the cells' lowest transitions. The index is at 633 nm, from ε∞ in a finite field, with that spectrum's dispersion.", "check_against_measurements": {"summary": "Against measurements on dense films and bulk glasses of oxides and oxynitrides, this method's mean error, and its root-mean-square error in a change, were: density 1% low and 5% (45 cases); Young's modulus 18% low and 21% (29 cases); index 1% high and 3% (34 cases); dielectric constant κ 3% low and 37% (76 cases); Tauc gap 13% low and 23% (31 cases, and 1 with no value). Over amorphous materials of all sorts, they were 1% high and 2% for 50 bond lengths, and 1% high and 13% for 53 coordination numbers. No formation energy or thermal conductivity was compared.", "properties": {"density": {"bar": "met", "least_change_taken_as_resolved": "12%"}, "Young's modulus": {"bar": "missed, with an error in a change of 21% (23% among films), against a bar of 11% and 64% for predicting no change", "least_change_taken_as_resolved": "26%"}, "refractive index": {"bar": "missed, with an error in a change of 4.1% among films, against a bar of 3.5% and 19% for predicting no change", "least_change_taken_as_resolved": "7%"}, "dielectric constant κ": {"bar": "missed, with an error in a change of 37% (45% among films), against a bar of 15% and 90% for predicting no change", "least_change_taken_as_resolved": "45%"}, "Tauc gap": {"bar": "missed, with an error in a change of 23%, against a bar of 9% and 39% for predicting no change", "least_change_taken_as_resolved": "26%"}, "mean bond length": {"bar": "missed, with an error in a change of 2.7% among films, against a bar of 2% and 22% for predicting no change", "least_change_taken_as_resolved": "4%"}, "mean coordination number": {"bar": "missed, with an error in a change of 13% (15% among films), against a bar of 10% and 69% for predicting no change", "least_change_taken_as_resolved": "17%"}}}, "atoms_in_the_cell": {"Al": 26, "Ba": 3, "Ca": 11, "O": 59, "Si": 3}, "density_g_per_cm3": 3.237, "youngs_modulus_gpa": 103.38, "mean_coordination": 4.93, "mean_bond_length_angstrom": 2.082, "formation_energy_ev_per_atom": -3.266, "bulk_modulus_gpa": 81.003, "shear_modulus_gpa": 40.154, "failures": [], "structure_from_the_learned_potential": {"cubic_cell_side_angstrom": 10.978, "positions_angstrom": {"Al": [[6.433, 1.122, 6.878], [4.462, 8.104, 9.728], [3.584, 5.258, 8.823], [5.323, 10.902, 10.798], [7.221, 4.01, 7.078], [4.889, 1.325, 4.257], [1.378, 9.996, 1.28], [1.01, 4.597, 4.436], [6.485, 9.268, 8.497], [2.508, 7.562, 1.056], [9.965, 3.268, 10.281], [4.084, 9.806, 2.766], [9.809, 2.023, 7.593], [5.656, 4.242, 4.116], [1.249, 1.582, 0.529], [7.473, 1.947, 9.437], [1.552, 4.766, 10.889], [9.559, 6.464, 4.423], [2.594, 10.782, 9.392], [8.002, 0.889, 4.107], [9.549, 3.356, 5.067], [5.61, 6.611, 7.39], [3.863, 2.65, 10.267], [8.662, 6.871, 7.846], [4.919, 7.172, 4.374], [9.437, 9.277, 2.587]], "Ba": [[9.64, 10.296, 10.232], [7.775, 8.894, 5.38], [0.984, 1.105, 4.055]], "Ca": [[6.453, 8.491, 1.476], [10.096, 3.708, 2.182], [1.099, 7.844, 8.893], [1.126, 8.325, 4.311], [6.477, 5.027, 10.503], [6.629, 2.329, 1.517], [3.374, 4.218, 2.283], [3.779, 10.107, 6.427], [3.938, 3.297, 6.429], [9.985, 6.791, 0.351], [0.068, 5.074, 7.496]], "O": [[7.948, 8.444, 8.157], [5.004, 10.529, 1.465], [1.972, 5.538, 9.368], [4.894, 1.298, 6.036], [7.838, 6.712, 3.53], [8.786, 8.603, 1.094], [3.801, 10.941, 4.077], [4.055, 7.88, 0.419], [8.766, 1.11, 8.656], [8.27, 10.369, 3.279], [7.716, 0.674, 5.817], [3.936, 0.843, 10.055], [10.803, 0.936, 6.662], [8.793, 3.288, 6.671], [6.719, 0.96, 10.648], [5.878, 9.306, 10.164], [5.174, 8.23, 7.96], [10.621, 3.138, 8.675], [6.588, 2.586, 8.01], [5.978, 7.076, 5.756], [0.423, 6.217, 4.238], [0.16, 9.717, 8.165], [6.417, 6.302, 1.286], [2.196, 5.831, 1.154], [4.881, 6.273, 9.397], [9.938, 6.595, 8.996], [2.025, 0.688, 1.8], [6.08, 4.066, 5.795], [0.229, 3.549, 5.645], [10.912, 10.13, 2.235], [3.976, 5.759, 7.129], [3.086, 9.131, 9.15], [2.23, 3.044, 0.032], [2.213, 0.419, 7.794], [10.519, 2.017, 0.458], [2.522, 8.932, 2.346], [9.354, 4.718, 4.083], [2.516, 4.86, 5.363], [1.519, 6.793, 6.946], [6.023, 10.763, 7.862], [5.203, 8.597, 3.422], [3.304, 7.511, 5.166], [4.698, 5.621, 3.643], [4.977, 3.376, 0.408], [7.158, 5.627, 7.929], [1.466, 10.028, 5.784], [10.826, 4.614, 0.058], [8.738, 5.289, 1.393], [9.255, 6.591, 6.23], [3.873, 3.546, 8.757], [6.444, 1.388, 3.492], [1.248, 3.625, 3.011], [9.324, 2.045, 3.911], [6.873, 4.198, 2.851], [8.163, 3.304, 10.335], [1.063, 8.337, 0.32], [9.864, 8.225, 3.946], [4.365, 2.978, 3.943], [1.29, 0.021, 10.555]], "Si": [[2.753, 6.294, 6.086], [7.484, 5.672, 2.339], [0.831, 10.717, 7.112]]}}, "structure_relaxed_by_dft": {"cubic_cell_side_angstrom": 10.983, "positions_angstrom": {"Al": [[6.434, 1.125, 6.873], [4.468, 8.106, 9.734], [3.596, 5.26, 8.838], [5.332, 10.909, 10.807], [7.226, 4.013, 7.079], [4.886, 1.328, 4.251], [1.384, 10.0, 1.283], [1.007, 4.594, 4.427], [6.482, 9.274, 8.497], [2.516, 7.565, 1.06], [9.975, 3.282, 10.272], [4.088, 9.811, 2.769], [9.823, 2.034, 7.592], [5.645, 4.249, 4.125], [1.255, 1.586, 0.53], [7.484, 1.954, 9.444], [1.556, 4.767, 10.905], [9.57, 6.472, 4.429], [2.6, 10.783, 9.397], [7.995, 0.886, 4.093], [9.54, 3.36, 5.049], [5.604, 6.613, 7.403], [3.873, 2.647, 10.272], [8.657, 6.868, 7.85], [4.908, 7.173, 4.378], [9.448, 9.274, 2.594]], "Ba": [[9.65, 10.288, 10.245], [7.753, 8.894, 5.376], [0.977, 1.103, 4.056]], "Ca": [[6.463, 8.503, 1.484], [10.09, 3.704, 2.166], [1.104, 7.834, 8.904], [1.129, 8.332, 4.309], [6.488, 5.047, 10.54], [6.643, 2.352, 1.516], [3.377, 4.216, 2.283], [3.789, 10.109, 6.425], [3.933, 3.3, 6.442], [9.983, 6.786, 0.345], [0.033, 5.095, 7.467]], "O": [[7.942, 8.44, 8.153], [5.004, 10.527, 1.465], [1.991, 5.553, 9.394], [4.897, 1.305, 6.031], [7.846, 6.724, 3.553], [8.797, 8.588, 1.104], [3.806, 10.94, 4.084], [4.066, 7.862, 0.418], [8.794, 1.129, 8.676], [8.27, 10.368, 3.268], [7.707, 0.67, 5.8], [3.944, 0.842, 10.064], [10.818, 0.94, 6.67], [8.794, 3.288, 6.659], [6.723, 0.97, 10.653], [5.886, 9.312, 10.169], [5.172, 8.236, 7.966], [10.628, 3.17, 8.662], [6.606, 2.581, 8.006], [5.961, 7.077, 5.763], [0.433, 6.223, 4.246], [0.176, 9.717, 8.183], [6.416, 6.318, 1.31], [2.199, 5.833, 1.167], [4.904, 6.279, 9.39], [9.936, 6.587, 9.0], [2.027, 0.688, 1.805], [6.079, 4.064, 5.8], [0.214, 3.546, 5.627], [10.926, 10.124, 2.248], [3.968, 5.761, 7.139], [3.088, 9.129, 9.171], [2.238, 3.043, 0.027], [2.227, 0.41, 7.794], [10.531, 2.022, 0.44], [2.535, 8.941, 2.34], [9.372, 4.729, 4.062], [2.502, 4.846, 5.378], [1.51, 6.792, 6.958], [6.028, 10.764, 7.847], [5.203, 8.598, 3.429], [3.291, 7.501, 5.162], [4.686, 5.623, 3.645], [4.983, 3.385, 0.412], [7.16, 5.63, 7.923], [1.467, 10.025, 5.785], [10.836, 4.619, 0.065], [8.732, 5.298, 1.394], [9.263, 6.574, 6.238], [3.893, 3.548, 8.765], [6.437, 1.391, 3.477], [1.246, 3.622, 2.998], [9.31, 2.051, 3.889], [6.874, 4.209, 2.87], [8.172, 3.316, 10.341], [1.066, 8.343, 0.329], [9.868, 8.235, 3.966], [4.361, 2.981, 3.944], [1.297, 0.023, 10.564]], "Si": [[2.742, 6.287, 6.094], [7.489, 5.684, 2.36], [0.839, 10.719, 7.119]]}}, "run_times": ["melt and quench on the learned potential PET-MAD-S 1.6 (with VASP's single points, to correct its pressure), 6 runs (97 to 102 atoms): 6,918 to 9,320 s each on 4 vCPUs (AMD EPYC).", "r²SCAN+rVV10 relaxation in VASP, 6 runs (97 to 102 atoms): 295 to 727 s each on 16 vCPUs (AMD EPYC, Intel Xeon).", "r²SCAN response to a field in VASP, 4 runs (97 to 102 atoms): 1,169 to 1,685 s each on 16 vCPUs (AMD EPYC, Intel Xeon).", "r²SCAN+rVV10 force constants in VASP, 4 runs (97 to 102 atoms): 790 to 899 s each on 16 vCPUs (AMD EPYC).", "r²SCAN+rVV10 elastic constants in VASP, 6 runs (97 to 102 atoms): 704 to 1,203 s each on 16 vCPUs (AMD EPYC, Intel Xeon).", "HSE06 levels in VASP, 4 runs (97 to 102 atoms): 192 to 406 s each on 16 vCPUs (AMD EPYC, Intel Xeon).", "r²SCAN optical spectrum in VASP, 4 runs (97 to 102 atoms): 482 to 872 s each on 16 vCPUs (AMD EPYC, Intel Xeon)."]}